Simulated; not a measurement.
{"formula": "Cu8GeSe6", "space_group": "Cc", "property": "electric field gradients and quadrupole couplings", "method": {"name": "r²SCAN", "program": "dft", "known_error": "In our tests on 74 crystals, 83 quadrupole couplings of various elements lay typically 10% from the measured ones, and within 25% four times in five, though small ones can be far off."}, "notes": ["The gradients are for atoms at rest. Vzz is the tensor's principal value of largest size. A coupling is the size of eQVzz/h, for the isotope's tabulated quadrupole moment Q (Stone, IAEA, INDC(NDS)-0833, 2021). A site's number counts its element's sites in the structure's order.", "The remaining notes are on the crystal's structure and ground state.", "r²SCAN puts Cu's and Ag's filled d levels too high, so such a compound's gap is typically 0.6 to 1.1 eV too narrow, and can close."], "caution": "Some of these results are doubtful; see the notes after them.", "structure": {"cell": {"a": 7.435, "b": 12.816, "c": 11.597, "beta": 90.53}, "sites": [["Cu", "4a", 0, 0.0236, 0], ["Cu", "4a", 0.0039, 0.3104, 0.6134], ["Cu", "4a", 0.0105, 0.0245, 0.2323], ["Cu", "4a", 0.2206, 0.0895, 0.6157], ["Cu", "4a", 0.2369, 0.2463, 0.9855], ["Cu", "4a", 0.2808, 0.2585, 0.497], ["Cu", "4a", 0.2856, 0.4092, 0.1151], ["Cu", "4a", 0.2895, 0.2527, 0.7297], ["Ge", "4a", 0.4963, 0.002, 0.8551], ["Se", "4a", 0.0043, 0.4977, 0.6533], ["Se", "4a", 0.0064, 0.318, 0.3999], ["Se", "4a", 0.0216, 0.1772, 0.1088], ["Se", "4a", 0.228, 0.0868, 0.4034], ["Se", "4a", 0.2723, 0.4165, 0.9005], ["Se", "4a", 0.4994, 0.3331, 0.2481]], "relaxed_in": "r²SCAN", "starting_structure": "a calculated one from the Alexandria database"}, "values": {"sites": {"Cu1": {"Vzz_1e21_V_per_m2": 4.5, "asymmetry": 0.39, "Vzz_axis": "at 85° to its shortest bond (to Se)", "isotope": "63Cu", "quadrupole_coupling_size_MHz": 23.9, "highest_NQR_line_MHz": 12.3}, "Cu2": {"Vzz_1e21_V_per_m2": 4.32, "asymmetry": 0.57, "Vzz_axis": "along a", "isotope": "63Cu", "quadrupole_coupling_size_MHz": 23.0, "highest_NQR_line_MHz": 12.1}, "Cu3": {"Vzz_1e21_V_per_m2": 2.51, "asymmetry": 0.5, "Vzz_axis": "at 86° to its shortest bond (to Se)", "isotope": "63Cu", "quadrupole_coupling_size_MHz": 13.4, "highest_NQR_line_MHz": 6.95}, "Cu4": {"Vzz_1e21_V_per_m2": 3.85, "asymmetry": 0.42, "Vzz_axis": "at 90° to its shortest bond (to Se)", "isotope": "63Cu", "quadrupole_coupling_size_MHz": 20.5, "highest_NQR_line_MHz": 10.5}, "Cu5": {"Vzz_1e21_V_per_m2": 5.52, "asymmetry": 0.22, "Vzz_axis": "at 87° to its shortest bond (to Se)", "isotope": "63Cu", "quadrupole_coupling_size_MHz": 29.4, "highest_NQR_line_MHz": 14.8}, "Cu6": {"Vzz_1e21_V_per_m2": 4.29, "asymmetry": 0.49, "Vzz_axis": "at 83° to its shortest bond (to Se)", "isotope": "63Cu", "quadrupole_coupling_size_MHz": 22.8, "highest_NQR_line_MHz": 11.9}, "Cu7": {"Vzz_1e21_V_per_m2": 4.17, "asymmetry": 0.72, "Vzz_axis": "at 88° to its shortest bond (to Se)", "isotope": "63Cu", "quadrupole_coupling_size_MHz": 22.2, "highest_NQR_line_MHz": 12.0}, "Cu8": {"Vzz_1e21_V_per_m2": 3.0, "asymmetry": 0.59, "Vzz_axis": "at 85° to its shortest bond (to Se)", "isotope": "63Cu", "quadrupole_coupling_size_MHz": 15.9, "highest_NQR_line_MHz": 8.41}, "Ge": {"Vzz_1e21_V_per_m2": 1.49, "asymmetry": 0.82, "isotope": "73Ge", "quadrupole_coupling_size_MHz": 7.05, "highest_NQR_line_MHz": 1.11}, "Se1": {"Vzz_1e21_V_per_m2": 21.2, "asymmetry": 0.03}, "Se2": {"Vzz_1e21_V_per_m2": 24.2, "asymmetry": 0.35}, "Se3": {"Vzz_1e21_V_per_m2": -8.79, "asymmetry": 0.28}, "Se4": {"Vzz_1e21_V_per_m2": 26.2, "asymmetry": 0.33}, "Se5": {"Vzz_1e21_V_per_m2": 21.7, "asymmetry": 0.13}, "Se6": {"Vzz_1e21_V_per_m2": -9.92, "asymmetry": 0.76}}}, "ground_state": {"method": "r²SCAN", "program": "dft", "energy_above_hull_meV_per_atom": 72, "magnetic_order": "none"}, "notes_on_the_results": {"notes": ["By Löwdin's projections, Cu1's d orbitals hold 9.82 electrons, and dxy + dx²−y² − (dxz + dyz)/2 − dz² is −0.02, with z along the axis of Vzz; Cu2's d orbitals hold 9.82 electrons, and dxy + dx²−y² − (dxz + dyz)/2 − dz² is −0.02, with z along the axis of Vzz; Cu5's d orbitals hold 9.82 electrons, and dxy + dx²−y² − (dxz + dyz)/2 − dz² is −0.04, with z along the axis of Vzz. These counts move charge from anions to cations, so they compare only between sites with like neighbours, and to about 0.03 electron. A positive imbalance makes Vzz more positive, but uneven p orbitals, which aren't counted, often outweigh it.", "Where the asymmetry is near 1, Vzz's sign and axis say little."]}, "run_times": {"this_property": ["r²SCAN single point with electric field gradients (30 atoms, 75 k-points): 78 s on 16 vCPUs (Intel Xeon).", "r²SCAN single point (30 atoms, 75 k-points): 2.2 min on 16 vCPUs (Intel Xeon).", "Together these used 57 vCPU-minutes."]}}